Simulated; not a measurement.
{"formula": "CeYC2Br2", "space_group": "Cm", "property": "magnetic ground state among collinear orders", "method": {"name": "r²SCAN+rVV10", "program": "dft", "known_error": "On compounds of Ce, Yb and the actinides in our tests, it told rightly whether a magnet has a net moment or is an antiferromagnet in 29 of 41, and gave moments to 30 of 43 that have no magnetic order. Its competing phases and elements may have used any of our builds. Put on one zero, their energies agreed within 0.13 meV per atom in nine of ten, but about one magnetic run in fifty ended in another state."}, "notes": ["The moments are spins alone, and a site's is that within a sphere whose radius is about 0.4 of its atom's shortest bond.", "The polarisation is averaged over about 0.1 eV.", "r²SCAN leaves the 4f electron of trivalent Ce at the Fermi level, which can make an insulator a metal. A partly filled 4f shell has several states in r²SCAN, and a calculation can end in one that is up to 0.1 eV per atom above the lowest.", "Without a U, r²SCAN+rVV10 can turn an insulating oxide or halide with moments into a metal.", "r²SCAN+rVV10 can give a metal moments that are too large, or that the real one lacks, and can choose the wrong order.", "The moment on Ce is the spin alone, without the orbital moment, which opposes the spin and is usually larger."], "caution": "Some of these results are doubtful; see the notes after them.", "structure": {"cell": {"a": 7.148, "b": 3.834, "c": 9.932, "beta": 94.25}, "sites": [["Ce", "2a", 0, 0, 0], ["Y", "2a", 0.2915, 0, 0.2982], ["C", "2a", 0.5721, 0, 0.1926], ["C", "2a", 0.7221, 0, 0.1212], ["Br", "2a", 0.313, 0, 0.8016], ["Br", "2a", 0.9676, 0, 0.4845]], "relaxed_in": "r²SCAN+rVV10", "starting_structure": "a calculated one from the Open Quantum Materials Database"}, "values": {"magnetic_order": "ferromagnetic", "kind_of_order_is_decided_in_this_method": false, "net_moment_μB_per_formula_unit": 0.96, "magnetisation_T": 0.082, "site_moments_μB": {"Ce": 0.8}, "spin_polarisation_at_fermi_level_percent": 16, "list_of_orders": [{"order": "spins opposed in all of the Ce–Ce pairs at 3.83 Å, half at 4.05 Å, none at 7.13 Å and none at 9.94 Å", "energy_meV_per_magnetic_atom": -0.3}, {"order": "spins opposed in none of the Ce–Ce pairs at 3.83 Å, none at 4.05 Å, none at 7.13 Å and half at 9.94 Å", "energy_meV_per_magnetic_atom": -0.1}, {"order": "spins opposed in none of the Ce–Ce pairs at 3.83 Å, none at 4.05 Å, none at 7.13 Å and all at 9.94 Å", "energy_meV_per_magnetic_atom": -0.1}, {"order": "parallel spins", "energy_meV_per_magnetic_atom": 0}]}, "ground_state": {"method": "r²SCAN+rVV10", "program": "dft", "energy_above_hull_meV_per_atom": 14}, "notes_on_the_results": {"notes": ["By their coarse meshes of k-points, the list's energies can be several meV off.", "The crystal's relaxation moved far from the starting structure.", "The magnetic order is undecided, since the lowest states are too close to rank with confidence. One of them has opposed spins and no net moment, and the values are for another.", "No state is clearly lower than this one, of those found from 14 collinear starts. The list's distances and energies, per Ce, are from rougher runs with fewer k-points, on the structure relaxed from parallel spins. With the two compared states relaxed and with the full k-points, the best other state (spins opposed in none of the pairs at 3.83 Å, none at 4.05 Å, none at 7.13 Å and all at 9.94 Å) lies 0.1 meV per Ce lower. That is so slight that parallel spins are shown by convention. The list leaves out further states, from +8.4 up."]}}